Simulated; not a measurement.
{"series": "Si in place of the In on the dangling bonds in a stack of Al₂O₃ on In-terminated InAs(001)", "what_changes": "the site", "about": "These values are gathered from the members' own records, and the series may have further members that aren't given here. A pair of members is compared in the methods that have both. The methods disagree on it if two put it in opposite orders, each by more than any stated margin, and it's otherwise too close to tell if one is within that margin. Signs are counted likewise. A percentage is null where the mean size is within the margin. Agreement between methods doesn't show that they're right.", "quantities": [{"quantity": "the energy that passivation takes up, in eV, with atoms exchanged with their elements and the Fermi level at mid-gap in InAs", "methods_and_checks": ["Plane-wave PAW DFT, with waves that fade out about a cutoff of 510 eV and end at 561, the one k-point (¼, ¼, ¼) and 0.01 eV of Gaussian smearing. The meta-GGA r²SCAN and the screened hybrid HSE06 each relaxed all the atoms, at a fixed lattice. The learned potential PET-MAD proposed the forms. Each defect is in its lowest held charge, and a group such as OH is whole unless a note says otherwise. A layer's band edges are calculated apart, in the same functional on a k-mesh, and lined up by the potential at its inner atoms. They are the bulk material's, and lack a thin layer's confinement, though a monolayer's are those of the lone sheet. A crystal's have r²SCAN's shift from spin–orbit coupling, which nothing else has, and a glass's lie in the tails of its bands. Against 10 measured activation energies of H₂'s reaction with dangling bonds and of the H's loss, with zero-point terms, HSE06 was 0.35 eV off on average (16% of their size). That missed our marks, but beat predicting no change between like cases. The others' mean misses were: HISS 0.36 eV (17%), r²SCAN 0.39 eV (18%). At the Si and Ge of a channel, its barriers counted from H₂ in the gas were on average 0.33 eV too low (21%), and its energies to free an H atom 0.48 eV too high (18%). Some of the measured barriers count from H₂ dissolved in the oxide, which could move that first error by 0.1 eV (6%) either way. Those are all in Si, SiGe, SiC or SiO₂, and no other material's, passivant's or step's energy was checked. r²SCAN's anharmonic X–H stretches were on average 2.6% from 12 measured ones, some of them on free surfaces. That failed our check, as it did no better between like cases than predicting no change. Against 10 measured levels of dangling bonds at Si and SiC under SiO₂, HSE06 was 0.58 eV off on average (28% of the gap). That failed our check, as it did no better between like cases than predicting no change. On Si its +1/0 levels were on average 0.31 eV too low (28%), and its 0/−1 levels 0.13 eV too high (12%). On SiC those of a C adatom over a second-layer C, which may not be the measured centre, were 2.01 eV too high (62%). Against 46 measured levels of main-group defects in bulk crystals, placed in the middle of such stacks' channels, HSE06 gave a value for 43, and was 0.13 eV off on average (7% of the gap). That missed our marks, but beat predicting no change between like cases. Against 24 measured levels of transition metals placed likewise, HSE06 was 0.18 eV off on average (13% of the gap). That passed our check. Against 9 measured levels in insulators, which are less surely assigned, HSE06 gave a value for 7, and was 0.54 eV off on average (8% of the insulator's calculated gap), mostly too low. That missed our marks, but beat predicting no change between like cases. Against 36 measured valence offsets at insulators, HSE06 was 0.73 eV off on average (36% of their size), mostly too low. That missed our marks, but beat predicting no change between like cases. HSE06's isotropic hyperfine couplings were a median of 22% from 9 measured ones. That missed our marks, but beat predicting no change between like cases. For Al₂O₃ on In-terminated InAs(001), the HSE06 barrier for holes from InAs into amorphous Al₂O₃, as a mean over its interfaces, is 0.59 eV (22%) under the median of 2 laboratories' measurements. For Al₂O₃ on In-terminated InAs(001), the HSE06 barrier for electrons from the valence edge of InAs into amorphous Al₂O₃, as a mean over its interfaces, is 0.10 eV (3%) under the median of 2 laboratories' measurements. "], "members": [{"member": "a dangling bond on In, backed by two As and one O, at H112, 0.5 Å into the InAs from interface 2, the lower cation-terminated (001) face of InAs under Al₂O₃", "note": "At mid-gap HSE06 has the charge +1 when bare, and +2 with the passivant. Bare: In r²SCAN charge +1 lies 0.58 eV lower, by its relaxation alone, once the defect has moved to a site nearby, which isn't counted here. ", "HSE06": 0.14, "HISS": 0.37, "r²SCAN": 0.29}, {"member": "a dangling bond on In, backed by two As and two O, at H100, 1.0 Å into the InAs from interface 1, the upper cation-terminated (001) face of InAs under Al₂O₃", "note": "At mid-gap HSE06 has the charge +1 when bare, and +2 with the passivant. With the passivant: In HSE06's charge 0 every held start rebonded, so that the defect left the site at which it was made, or spread into the glass. A level to a charge that stayed includes that rearrangement, which needn't be undone when the carrier returns.", "HSE06": -0.15, "HISS": 0.0}], "agreement": {"margin": 0.05, "all methods": {"on_each_member's_sign": {"agree": 1, "disagree": 0, "too_close_to_tell": 1}, "on_each_pair's_order": {"agree": 1, "disagree": 0}}, "HISS against HSE06": {"on_each_member's_sign": {"agree": 1, "disagree": 0, "too_close_to_tell": 1}, "on_each_pair's_order": {"agree": 1, "disagree": 0}, "mean_difference": 0.19, "mean_absolute_difference_as_percent_of_the_mean_size": 131.0, "mean_absolute_difference_in_changes_between_members_as_percent_of_their_mean_size": 27.6}}}, {"quantity": "the level +2/+1 with the passivant, in eV over the valence edge of InAs", "methods_and_checks": ["Plane-wave PAW DFT, with waves that fade out about a cutoff of 510 eV and end at 561, the one k-point (¼, ¼, ¼) and 0.01 eV of Gaussian smearing. The meta-GGA r²SCAN and the screened hybrid HSE06 each relaxed all the atoms, at a fixed lattice. The learned potential PET-MAD proposed the forms. Each defect is in its lowest held charge, and a group such as OH is whole unless a note says otherwise. A layer's band edges are calculated apart, in the same functional on a k-mesh, and lined up by the potential at its inner atoms. They are the bulk material's, and lack a thin layer's confinement, though a monolayer's are those of the lone sheet. A crystal's have r²SCAN's shift from spin–orbit coupling, which nothing else has, and a glass's lie in the tails of its bands. Against 10 measured activation energies of H₂'s reaction with dangling bonds and of the H's loss, with zero-point terms, HSE06 was 0.35 eV off on average (16% of their size). That missed our marks, but beat predicting no change between like cases. The others' mean misses were: HISS 0.36 eV (17%), r²SCAN 0.39 eV (18%). At the Si and Ge of a channel, its barriers counted from H₂ in the gas were on average 0.33 eV too low (21%), and its energies to free an H atom 0.48 eV too high (18%). Some of the measured barriers count from H₂ dissolved in the oxide, which could move that first error by 0.1 eV (6%) either way. Those are all in Si, SiGe, SiC or SiO₂, and no other material's, passivant's or step's energy was checked. r²SCAN's anharmonic X–H stretches were on average 2.6% from 12 measured ones, some of them on free surfaces. That failed our check, as it did no better between like cases than predicting no change. Against 10 measured levels of dangling bonds at Si and SiC under SiO₂, HSE06 was 0.58 eV off on average (28% of the gap). That failed our check, as it did no better between like cases than predicting no change. On Si its +1/0 levels were on average 0.31 eV too low (28%), and its 0/−1 levels 0.13 eV too high (12%). On SiC those of a C adatom over a second-layer C, which may not be the measured centre, were 2.01 eV too high (62%). Against 46 measured levels of main-group defects in bulk crystals, placed in the middle of such stacks' channels, HSE06 gave a value for 43, and was 0.13 eV off on average (7% of the gap). That missed our marks, but beat predicting no change between like cases. Against 24 measured levels of transition metals placed likewise, HSE06 was 0.18 eV off on average (13% of the gap). That passed our check. Against 9 measured levels in insulators, which are less surely assigned, HSE06 gave a value for 7, and was 0.54 eV off on average (8% of the insulator's calculated gap), mostly too low. That missed our marks, but beat predicting no change between like cases. Against 36 measured valence offsets at insulators, HSE06 was 0.73 eV off on average (36% of their size), mostly too low. That missed our marks, but beat predicting no change between like cases. HSE06's isotropic hyperfine couplings were a median of 22% from 9 measured ones. That missed our marks, but beat predicting no change between like cases. For Al₂O₃ on In-terminated InAs(001), the HSE06 barrier for holes from InAs into amorphous Al₂O₃, as a mean over its interfaces, is 0.59 eV (22%) under the median of 2 laboratories' measurements. For Al₂O₃ on In-terminated InAs(001), the HSE06 barrier for electrons from the valence edge of InAs into amorphous Al₂O₃, as a mean over its interfaces, is 0.10 eV (3%) under the median of 2 laboratories' measurements. "], "members": [{"member": "a dangling bond on In, backed by two As and one O, at H112, 0.5 Å into the InAs from interface 2, the lower cation-terminated (001) face of InAs under Al₂O₃", "note": "Bare: In r²SCAN charge +1 lies 0.58 eV lower, by its relaxation alone, once the defect has moved to a site nearby, which isn't counted here. ", "HSE06": 0.38, "HISS": 0.4, "TASK": 0.37, "r²SCAN": 0.19}, {"member": "a dangling bond on In, backed by two As and two O, at H100, 1.0 Å into the InAs from interface 1, the upper cation-terminated (001) face of InAs under Al₂O₃", "note": "In HSE06 these two charges are never the lowest together. With the passivant: In HSE06's charge 0 every held start rebonded, so that the defect left the site at which it was made, or spread into the glass. A level to a charge that stayed includes that rearrangement, which needn't be undone when the carrier returns.", "HSE06": 1.04, "HISS": 1.21, "TASK": 1.06, "r²SCAN": 0.78}], "agreement": {"margin": 0.05, "HISS against HSE06": {"on_each_member's_sign": {"agree": 2, "disagree": 0}, "on_each_pair's_order": {"agree": 1, "disagree": 0}, "mean_difference": 0.095, "mean_absolute_difference_as_percent_of_the_mean_size": 13.4, "mean_absolute_difference_in_changes_between_members_as_percent_of_their_mean_size": 22.7}, "TASK against HSE06": {"on_each_member's_sign": {"agree": 2, "disagree": 0}, "on_each_pair's_order": {"agree": 1, "disagree": 0}, "mean_difference": 0.005, "mean_absolute_difference_as_percent_of_the_mean_size": 2.1, "mean_absolute_difference_in_changes_between_members_as_percent_of_their_mean_size": 4.5}, "r²SCAN against HSE06": {"on_each_member's_sign": {"agree": 2, "disagree": 0}, "on_each_pair's_order": {"agree": 1, "disagree": 0}, "mean_difference": -0.225, "mean_absolute_difference_as_percent_of_the_mean_size": 31.7, "mean_absolute_difference_in_changes_between_members_as_percent_of_their_mean_size": 10.6}}}, {"quantity": "the level +1/0 with the passivant, in eV over the valence edge of InAs", "methods_and_checks": ["Plane-wave PAW DFT, with waves that fade out about a cutoff of 510 eV and end at 561, the one k-point (¼, ¼, ¼) and 0.01 eV of Gaussian smearing. The meta-GGA r²SCAN and the screened hybrid HSE06 each relaxed all the atoms, at a fixed lattice. The learned potential PET-MAD proposed the forms. Each defect is in its lowest held charge, and a group such as OH is whole unless a note says otherwise. A layer's band edges are calculated apart, in the same functional on a k-mesh, and lined up by the potential at its inner atoms. They are the bulk material's, and lack a thin layer's confinement, though a monolayer's are those of the lone sheet. A crystal's have r²SCAN's shift from spin–orbit coupling, which nothing else has, and a glass's lie in the tails of its bands. Against 10 measured activation energies of H₂'s reaction with dangling bonds and of the H's loss, with zero-point terms, HSE06 was 0.35 eV off on average (16% of their size). That missed our marks, but beat predicting no change between like cases. The others' mean misses were: HISS 0.36 eV (17%), r²SCAN 0.39 eV (18%). At the Si and Ge of a channel, its barriers counted from H₂ in the gas were on average 0.33 eV too low (21%), and its energies to free an H atom 0.48 eV too high (18%). Some of the measured barriers count from H₂ dissolved in the oxide, which could move that first error by 0.1 eV (6%) either way. Those are all in Si, SiGe, SiC or SiO₂, and no other material's, passivant's or step's energy was checked. r²SCAN's anharmonic X–H stretches were on average 2.6% from 12 measured ones, some of them on free surfaces. That failed our check, as it did no better between like cases than predicting no change. Against 10 measured levels of dangling bonds at Si and SiC under SiO₂, HSE06 was 0.58 eV off on average (28% of the gap). That failed our check, as it did no better between like cases than predicting no change. On Si its +1/0 levels were on average 0.31 eV too low (28%), and its 0/−1 levels 0.13 eV too high (12%). On SiC those of a C adatom over a second-layer C, which may not be the measured centre, were 2.01 eV too high (62%). Against 46 measured levels of main-group defects in bulk crystals, placed in the middle of such stacks' channels, HSE06 gave a value for 43, and was 0.13 eV off on average (7% of the gap). That missed our marks, but beat predicting no change between like cases. Against 24 measured levels of transition metals placed likewise, HSE06 was 0.18 eV off on average (13% of the gap). That passed our check. Against 9 measured levels in insulators, which are less surely assigned, HSE06 gave a value for 7, and was 0.54 eV off on average (8% of the insulator's calculated gap), mostly too low. That missed our marks, but beat predicting no change between like cases. Against 36 measured valence offsets at insulators, HSE06 was 0.73 eV off on average (36% of their size), mostly too low. That missed our marks, but beat predicting no change between like cases. HSE06's isotropic hyperfine couplings were a median of 22% from 9 measured ones. That missed our marks, but beat predicting no change between like cases. For Al₂O₃ on In-terminated InAs(001), the HSE06 barrier for holes from InAs into amorphous Al₂O₃, as a mean over its interfaces, is 0.59 eV (22%) under the median of 2 laboratories' measurements. For Al₂O₃ on In-terminated InAs(001), the HSE06 barrier for electrons from the valence edge of InAs into amorphous Al₂O₃, as a mean over its interfaces, is 0.10 eV (3%) under the median of 2 laboratories' measurements. "], "members": [{"member": "a dangling bond on In, backed by two As and one O, at H112, 0.5 Å into the InAs from interface 2, the lower cation-terminated (001) face of InAs under Al₂O₃", "note": "Bare: In r²SCAN charge +1 lies 0.58 eV lower, by its relaxation alone, once the defect has moved to a site nearby, which isn't counted here. ", "HSE06": 0.72, "HISS": 0.92, "TASK": 0.9, "r²SCAN": 0.56}, {"member": "a dangling bond on In, backed by two As and two O, at H100, 1.0 Å into the InAs from interface 1, the upper cation-terminated (001) face of InAs under Al₂O₃", "note": "In HSE06 these two charges are never the lowest together. With the passivant: In HSE06's charge 0 every held start rebonded, so that the defect left the site at which it was made, or spread into the glass. A level to a charge that stayed includes that rearrangement, which needn't be undone when the carrier returns.", "HSE06": 0.38, "HISS": 0.54, "TASK": 0.31, "r²SCAN": 0.25}], "agreement": {"margin": 0.05, "HISS against HSE06": {"on_each_member's_sign": {"agree": 2, "disagree": 0}, "on_each_pair's_order": {"agree": 1, "disagree": 0}, "mean_difference": 0.18, "mean_absolute_difference_as_percent_of_the_mean_size": 32.7, "mean_absolute_difference_in_changes_between_members_as_percent_of_their_mean_size": 11.8}, "TASK against HSE06": {"on_each_member's_sign": {"agree": 2, "disagree": 0}, "on_each_pair's_order": {"agree": 1, "disagree": 0}, "mean_difference": 0.055, "mean_absolute_difference_as_percent_of_the_mean_size": 22.7, "mean_absolute_difference_in_changes_between_members_as_percent_of_their_mean_size": 73.5}, "r²SCAN against HSE06": {"on_each_member's_sign": {"agree": 2, "disagree": 0}, "on_each_pair's_order": {"agree": 1, "disagree": 0}, "mean_difference": -0.145, "mean_absolute_difference_as_percent_of_the_mean_size": 26.4, "mean_absolute_difference_in_changes_between_members_as_percent_of_their_mean_size": 8.8}}}]}